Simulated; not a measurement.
{"formula": "AgCdCr4Se8", "space_group": "F-43m", "property": "Bader charges", "method": {"name": "r²SCAN, with Bader's analysis of the density", "program": "our DFT code", "known_error": "In our tests on over 100 crystals, our DFT code's and VASP's mean charges of an element differed by 0.01 e in the median, and by about 0.3 e at most, in perchlorates, where our DFT code's match a calculation with all the electrons."}, "notes": ["Sites are numbered by element in the order of the structure's list, and are given only where an element's atoms differ by 0.05 e or more.", "A Bader charge is not an oxidation state: in a salt it's usually smaller, and in an alloy it also counts how the atoms share the space.", "Our own script averages the atoms' charges, and gives any maximum of the density on a bond between two like atoms of a non-metal or metalloid to those atoms.", "Electrons between the atoms, as in an electride, count as an atom's unless the density has a maximum there.", "The remaining notes are on the crystal's structure and ground state.", "Without a U, r²SCAN can turn an insulating sulfide or selenide with moments into a metal, as r²SCAN did GaV₄S₈ in our tests, though most such metals had no gap in HSE06 either.", "r²SCAN can give a metal moments that are too large, or that the real one lacks, and can choose the wrong order."], "structure": {"cell": {"a": 10.746}, "sites": [["Ag", "4a", 0, 0, 0], ["Cd", "4c", 0.25, 0.25, 0.25], ["Cr", "16e", 0.6265, 0.6265, 0.6265], ["Se", "16e", 0.3896, 0.3896, 0.3896], ["Se", "16e", 0.8615, 0.8615, 0.8615]], "relaxed_in": "r²SCAN", "starting_structure": "a calculated one from the Materials Project"}, "values": {"mean_charges_e": {"Ag": 0.36, "Cd": 0.81, "Cr": 1.26, "Se": -0.78}, "charges_of_unlike_sites_e": {"Se1": -0.81, "Se2": -0.75}, "mean_basin_volumes_Å3": {"Ag": 22.9, "Cd": 21.5, "Cr": 10.9, "Se": 27.8}}, "ground_state": {"method": "r²SCAN", "program": "our DFT code", "energy_above_hull_meV_per_atom": 4, "magnetic_order": "ferromagnetic"}, "notes_on_the_results": {"notes": ["The remaining notes are on the crystal's structure and ground state.", "The ground state's Fermi level lies about 0.3 eV below a gap of about 0.7 eV, with 1 hole between them for every 14 atoms."]}, "run_times": {"this_property": ["Our DFT code, r²SCAN single point with Bader charges (14 atoms, 7×7×7 k-mesh, spin-polarised): 52 s on 16 vCPUs (Intel Xeon)."]}}